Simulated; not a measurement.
{"formula": "YbTaO4", "space_group": "P2/c", "property": "electric field gradients and quadrupole couplings", "method": {"name": "r²SCAN", "program": "dft", "known_error": "In our tests on 74 crystals, none a known magnet or with a U, 83 quadrupole couplings lay typically 10% from the measured ones, but small ones can be far off, and in four salts with nearly degenerate d orbitals Fe's Mössbauer splittings were mostly 1.6 to 3 times too large."}, "notes": ["The gradients are for atoms at rest. Vzz is the tensor's principal value of largest size. A coupling is the size of eQVzz/h, for the isotope's tabulated quadrupole moment Q (Stone, IAEA, INDC(NDS)-0833, 2021). A site's number counts its element's sites in the structure's order.", "Spin–orbit coupling is left out, which can move the gradients at and beside Yb and Ta. In our tests it moved some heavy elements' by next to nothing, and Bi's in Bi₂Se₃ by over half.", "The gradients are those of the magnetic state, whose order, uneven filling of the orbitals or slight distortion can give a site a gradient or an asymmetry that the structure's symmetry forbids. Where it makes a site's atoms differ, the largest is given. An NQR line leaves out the hyperfine field of that order, which would split it.", "The remaining notes are on the crystal's structure and ground state.", "r²SCAN binds trivalent Yb too weakly, by about 0.6 eV for each Yb atom beyond its usual error, and divalent YbCl₂ by 0.4, in our tests against measurement. It also puts Yb's filled 4f levels too high, which narrows the gap of a compound of divalent Yb or closes it.", "Beside the open 4f shell of trivalent Ce, Eu or Yb, the gap in r²SCAN usually opens at the 4f levels, and was 4 to 8 times too narrow in our tests on five oxides.", "With spin–orbit coupling a gap in r²SCAN is usually too narrow, so it needn't be nearer the real one than the gap without.", "r²SCAN can choose the wrong magnetic order, or give one to a crystal that really has none."], "caution": "Some of these results are doubtful; see the notes after them.", "values": {"sites": {"Yb": {"Vzz_1e21_V_per_m2": null}, "Ta": {"Vzz_1e21_V_per_m2": -29.4, "asymmetry": 0.22, "isotope": "181Ta", "quadrupole_coupling_size_MHz": 2255, "highest_NQR_line_MHz": 481}, "O1": {"Vzz_1e21_V_per_m2": -1.05, "asymmetry": 0.85, "Vzz_axis": "at 71° to its shortest bond (to Ta)", "isotope": "17O", "quadrupole_coupling_size_MHz": 0.648, "highest_NQR_line_MHz": 0.176}, "O2": {"Vzz_1e21_V_per_m2": 1.68, "asymmetry": 0.92, "Vzz_axis": "at 30° to its shortest bond (to Ta)", "isotope": "17O", "quadrupole_coupling_size_MHz": 1.04, "highest_NQR_line_MHz": 0.279}}}, "structure": {"cell": {"a": 5.073, "b": 5.389, "c": 5.248, "beta": 96.17}, "sites": [["Yb", "2e", 0, 0.2346, 0.25], ["Ta", "2f", 0.5, 0.6994, 0.25], ["O", "4g", 0.2502, 0.0778, 0.5942], ["O", "4g", 0.2656, 0.4379, 0.9923]], "relaxed_in": "r²SCAN", "starting_structure": "a calculated one from the Materials Project"}, "ground_state": {"method": "r²SCAN", "program": "dft", "energy_above_hull_meV_per_atom": 0, "magnetic_order": "ferromagnetic", "kind_of_order_is_decided_in_this_method": false}, "notes_on_the_results": {"notes": ["In 10²¹ V/m², Vzz comes out as −9.35 (asymmetry 0.29) at Yb. That isn't given as a value, since the f shell may be partly filled, and this calculation can't be relied on for which of its orbitals are filled.", "By Löwdin's projections, O1's p orbital along the axis of Vzz holds 1.66 electrons, and the two across it 1.63 each on average; O2's p orbital along the axis of Vzz holds 1.63 electrons, and the two across it 1.68 each on average. These counts move charge from anions to cations, so they compare only between sites with like neighbours, and to about 0.03 electron. In our tests an imbalance of under 0.2 electron followed the gradient poorly.", "Where the asymmetry is near 1, Vzz's sign and axis say little.", "The remaining notes are on the crystal's structure and ground state.", "The magnetic order is undecided, since the lowest states are too close to rank with confidence.", "The gap depends on the order: in r²SCAN and on the same k-points, another state, with opposed spins and no net moment, has a gap that is 0.11 eV wider."]}, "run_times": {"this_property": ["r²SCAN single point with electric field gradients (12 atoms, 288 k-points, spin-polarised): 41 s on 16 vCPUs (AMD EPYC).", "r²SCAN single point (12 atoms, 288 k-points, spin-polarised): 55 s on 16 vCPUs (AMD EPYC).", "Together these used 26 vCPU-minutes."]}}